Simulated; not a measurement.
{"formula": "UO2", "space_group": "Fm-3m", "property": "relaxed structure and ground state", "method": {"name": "PBE", "program": "VASP 6.6.1", "in_general": "The crystal is relaxed with density functional theory in VASP, a plane-wave PAW code, using PBE, a GGA functional, with spin. DFT starts from a learned potential's guess (PET-MAD or PET-OMat) where that lies near the starting structure, and from the starting structure too where the guess goes far. A few collinear magnetic orders are tried wherever a moment survives, and the relaxation keeps the starting symmetry unless such an order lowers it. All this is at 0 K, for perfectly ordered crystals, without zero-point energy, spin–orbit coupling, a Hubbard U or long-range dispersion forces. VASP gives the energies, forces and stresses, and our own optimiser moves the atoms and the cell, with the stress corrected for the finite cutoff.", "caveats": ["The moments on uranium are the spins alone, without the orbital moment, which opposes the spin and is usually as large or larger. The real moments on uranium, and their order, may be quite different, or they may vanish.", "The ground state's runs didn't search the filling of the open d or f shell, so a state of lower energy, perhaps with a gap, may have been missed."]}, "notes": ["The moments on uranium are the spins alone, without the orbital moment, which opposes the spin and is usually as large or larger. The real moments on uranium, and their order, may be quite different, or they may vanish.", "Uranium has no stable isotope, so this crystal is radioactive."], "caution": "Some of these results are doubtful; see the notes after them.", "values": {"volume_Å3_per_atom": 13.26, "density_g_per_cm3": 11.27, "formation_energy_eV_per_atom": -3.262, "band_gap_eV": 0.0, "magnetic_order": "ferromagnetic", "net_spin_moment_μB_per_formula_unit": 2.0, "largest_atomic_spin_moment_μB": 1.69}, "structure": {"cell": {"a": 5.419}, "sites": [["U", "4a", 0, 0, 0], ["O", "8c", 0.25, 0.25, 0.25]], "relaxed_in": "PBE", "starting_structure": "a measured one from the Crystallography Open Database", "before_relaxation": {"space_group": "Fm-3m", "cell": {"a": 5.468}, "sites": [["U", "4a", 0, 0, 0], ["O", "8c", 0.25, 0.25, 0.25]]}}, "measured": ["Measured at an unlisted temperature: a = 5.468 Å (Wyckoff, Crystal Structures, volume 1, 1963; COD 9009049). The relaxed volume is 2.7% smaller."], "notes_on_the_results": {"notes": ["Relaxed UO₂: space group Fm-3m, 3 atoms in the primitive cell, 13.26 Å³ per atom, 11.27 g/cm³", "Neighbours: U has 8 O at 2.35 Å [UO₈ cube]. O has 4 U at 2.35 Å. The shortest U–U distance is 3.83 Å.", "Formation energy: −3.262 eV per atom, from α-U (space group Cmcm) and O₂ molecules.", "Magnetism: ferromagnetic, with a net moment of 2.00 μB per formula unit (μ₀M = 0.586 T). The moments within atomic spheres, whose radii are about 0.4 of each atom's shortest bond and so grow with it, are U 1.69, O −0.04 μB.", "This is the lowest state found from 15 collinear starts. On the structure relaxed from parallel spins, rougher runs with fewer k-points give the states these energies in meV per U, by the share of U–U pairs that are opposed: parallel, 0; 1/4 at 3.83 Å and half at 5.42 Å, +50; 1/3 at 3.83 Å and 1/3 at 5.42 Å, +82; half at 3.83 Å and all at 5.42 Å, +113. With each relaxed and with the full k-points, the best other state of short period lies 111 meV per U higher. An order that turns over less often, as with two layers up and two down, or unevenly, as with one spin in four, lies closer to parallel spins, at +48 meV per U with the full k-points, but isn't counted as the best other state. At least one more order whose period is longer than the shortest in its direction lies closer too, and isn't counted either. The list leaves out further states, from +139 up.", "The fillings of the 5f orbitals in these states weren't compared, so some of the difference between them may not be a coupling of the spins. A test from parallel spins can end in the filling that they have here, and so can't rule that out.", "Band gap (PBE): none, so it is a metal. The density of states at the Fermi level, averaged over about 0.1 eV, is 1.79 per eV per atom. Its spin polarisation is 100%, in favour of the majority spin. It is a half-metal: the minority spin has a gap of 3.96 eV, with the Fermi level 3.56 eV above the gap's lower edge. But PBE puts the filled 5f levels of uranium too high and the empty ones too low, which can close a gap, and makes what is said of the two spins unreliable. Such salts are usually insulators, so the real crystal may well have a gap."], "on_the_method": {"caveats": ["Band gap (PBE): none, so it is a metal. The density of states at the Fermi level, averaged over about 0.1 eV, is 1.79 per eV per atom. Its spin polarisation is 100%, in favour of the majority spin. It is a half-metal: the minority spin has a gap of 3.96 eV, with the Fermi level 3.56 eV above the gap's lower edge. But PBE puts the filled 5f levels of uranium too high and the empty ones too low, which can close a gap, and makes what is said of the two spins unreliable. Such salts are usually insulators, so the real crystal may well have a gap."]}}, "run_times": {"this_calculation": ["VASP, PBE single point, 21 runs: from 7 s (3 atoms, 7×7×7 k-mesh, light settings) to 3.5 min (12 atoms, 432 k-points, spin-polarised) on 16 vCPUs, summing to 16 min.", "The learned potential PET-OMat, finite-difference Hessian to precondition DFT's relaxation, 4 runs: from 9 s (3 atoms) to 11 s (12 atoms) on 4 vCPUs (AMD EPYC), summing to 40 s.", "VASP, PBE relaxation, 4 runs (spin-polarised, 2 steps): from 33 s (3 atoms, 8×8×8 k-mesh) to 3.0 min (12 atoms, 128 k-points) on 16 vCPUs, summing to 5.8 min.", "VASP, PBE single point with band energies (3 atoms, 14×14×14 k-mesh, bands at 130 k-points, spin-polarised): 53 s on 16 vCPUs (AMD EPYC).", "Together these used 6.0 vCPU-hours."]}}